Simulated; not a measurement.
{"formula": "Ir3Zn2Ga2", "space_group": "R-3m", "property": "plasma frequency and Fermi velocity", "method": {"name": "r²SCAN", "program": "The DFT code and BoltzTraP2 26.3.1", "known_error": "In our tests on 28 metals, its plasma frequencies missed the measured ones by 13% in the median and were mostly too high, most of all in the magnets Fe and FeSn, at 1.7 and 2.6 times the measured."}, "notes": ["BoltzTraP2 interpolated the bands from 213 irreducible k-points. The sums over the Fermi surface are at 300 K, without spin–orbit coupling. The plasma frequency is Drude's, unscreened. All electrons are taken to have one mean free path λ, which isn't calculated. Correlations that make electrons heavier are left out."], "values": {"plasma_frequency_eV": 5.01, "rms_fermi_velocity_1e5_m_per_s": 5.79, "resistivity_times_mean_free_path_1e-16_ohm_m2": 13.2, "lowest_plasma_frequency_eV": 4.32, "highest_plasma_frequency_eV": 5.32, "resistivity_times_mean_free_path_along_best_axis_1e-16_ohm_m2": 12.0, "resistivity_times_mean_free_path_along_worst_axis_1e-16_ohm_m2": 16.5}, "structure": {"cell": {"a": 4.248, "c": 20.109}, "sites": [["Ir", "3a", 0, 0, 0], ["Ir", "6c", 0, 0, 0.2567], ["Zn", "6c", 0, 0, 0.1315], ["Ga", "6c", 0, 0, 0.3881]], "relaxed_in": "r²SCAN", "starting_structure": "a calculated one from the Alexandria database"}, "ground_state": {"method": "r²SCAN", "program": "dft", "energy_above_hull_meV_per_atom": 109, "magnetic_order": "none"}, "notes_on_the_results": {"notes": ["The plasma frequency is 5.32 eV in the ab plane and 4.32 along c, with a root mean square of 5.01. On their own k-mesh, these sums have 0.43 states per eV and atom at the Fermi level.", "The resistivity times λ is 12.0 × 10⁻¹⁶ Ω m² in the ab plane and 16.5 along c, with a harmonic mean of 13.2."]}, "run_times": {"this_property": ["r²SCAN single point with band energies, 2 runs (7 atoms, 500 k-points): 19 s (bands at 98 k-points) and 22 s (bands at 213 k-points) on 4 vCPUs (Intel Xeon).", "r²SCAN single point with band energies (7 atoms, 500 k-points, bands at 320 k-points): 8 s on 16 vCPUs (AMD EPYC).", "BoltzTraP2, band interpolation and Boltzmann transport, 2 runs (7 atoms, 6 bands): 12 s (98 irreducible k-points) and 16 s (213 irreducible k-points) on 4 vCPUs (Intel Xeon).", "Together these used 6.7 vCPU-minutes."]}}